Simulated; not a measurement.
{"formula": "CaIrSn", "space_group": "P4/nmm", "property": "plasma frequency and Fermi velocity", "method": {"name": "r²SCAN+rVV10", "program": "The DFT code and BoltzTraP2 26.3.1", "known_error": "In our tests on 28 metals, its plasma frequencies missed the measured ones by 13% in the median and were mostly too high, most of all in the magnets Fe and FeSn, at 1.7 and 2.6 times the measured."}, "notes": ["BoltzTraP2 interpolated the bands from 147 irreducible k-points. The sums over the Fermi surface are at 300 K, without spin–orbit coupling. The plasma frequency is Drude's, unscreened. All electrons are taken to have one mean free path λ, which isn't calculated. Correlations that make electrons heavier are left out."], "caution": "The crystal's structure or ground state is in some doubt; see the notes after the results.", "structure": {"origin_choice": 2, "cell": {"a": 4.4, "c": 7.059}, "sites": [["Ca", "2c", 0.25, 0.25, 0.3074], ["Ir", "2a", 0.75, 0.25, 0], ["Sn", "2c", 0.25, 0.25, 0.7835]], "relaxed_in": "r²SCAN+rVV10", "starting_structure": "a guess, made by putting other elements into a known structure and scaling its cell"}, "values": {"plasma_frequency_eV": 3.39, "rms_fermi_velocity_1e5_m_per_s": 4.67, "resistivity_times_mean_free_path_1e-16_ohm_m2": 20.4, "lowest_plasma_frequency_eV": 2.9, "highest_plasma_frequency_eV": 3.61, "resistivity_times_mean_free_path_along_best_axis_1e-16_ohm_m2": 17.9, "resistivity_times_mean_free_path_along_worst_axis_1e-16_ohm_m2": 27.9}, "ground_state": {"method": "r²SCAN+rVV10", "program": "dft", "energy_above_hull_meV_per_atom": 28, "magnetic_order": "none"}, "notes_on_the_results": {"notes": ["The plasma frequency is 3.61 eV in the ab plane and 2.90 along c, with a root mean square of 3.39. On their own k-mesh, these sums have 0.46 states per eV and atom at the Fermi level.", "The resistivity times λ is 17.9 × 10⁻¹⁶ Ω m² in the ab plane and 27.9 along c, with a harmonic mean of 20.4.", "The remaining notes are on the crystal's structure and ground state.", "The crystal's relaxation moved far from the starting structure.", "The crystal's strongest bonds, judged by their lengths, formed layers before its relaxation, and now form a three-dimensional network.", "The crystal lies 28 meV per atom above another structure of this formula, one from OQMD in space group Pnma."]}, "run_times": {"this_property": ["r²SCAN+rVV10 single point with band energies, 2 runs (6 atoms, 384 k-points): 21 s (bands at 147 k-points) and 24 s (bands at 65 k-points) on 4 vCPUs (Intel Xeon).", "r²SCAN+rVV10 single point with band energies (6 atoms, 384 k-points, bands at 320 k-points): 8 s on 16 vCPUs (Intel Xeon).", "BoltzTraP2, band interpolation and Boltzmann transport, 2 runs (6 atoms, 4 bands): 2 s (65 irreducible k-points) and 3 s (147 irreducible k-points) on 4 vCPUs (AMD EPYC).", "Together these used 5.5 vCPU-minutes."]}}